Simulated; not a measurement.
{"formula": "ZrSbSe4", "space_group": "C2/m", "property": "one free layer's structure and bands, and the energy to peel it off the crystal", "method": {"name": "r²SCAN+rVV10", "program": "dft", "known_error": "In our tests its exfoliation energies lay within the wide scatter of measurements for three crystals and 35% under the one measurement for a fourth, and of gapless layers only graphene has been compared, whose work function it put 0.3 eV too low."}, "notes": ["The layer's values leave out spin–orbit coupling.", "The shortest contact between the crystal's layers is Se–Se.", "The layer was relaxed with about 14 Å of vacuum between its images, keeping its symmetry, and wasn't tested for distortions or unstable vibrations. Its cell is converged to about 0.3% by its stress, with any steps made between relaxations in fixed cells.", "The space group and the ground state are the bulk crystal's, as are the sizes of the errors in the later notes, though their warnings about the method hold for the layer too."], "caution": "Some of these results are doubtful; see the notes after them.", "values": {"exfoliation_energy_meV_per_Å2": 17.3, "exfoliation_energy_meV_per_atom": 74, "exfoliation_energy_from_a_better_stacking_meV_per_Å2": 17.7, "layer_band_gap_eV": 0.0, "layer_states_at_fermi_level_per_eV_per_atom": 0.37, "layer_work_function_eV": 5.79, "layer_magnetic_order": "none", "layer_thickness_between_outermost_nuclei_Å": 3.17, "layer_strain_when_freed_percent": {"least": -0.3, "greatest": 0.1}, "layer_spacing_in_the_crystal_Å": 6.22, "shortest_contact_between_layers_Å": 3.71}, "structure": {"free_layer": {"layer_group_in_its_standard_setting": "p2/m11", "cell": {"a": 3.812, "b": 6.761, "gamma": 90.0}, "columns": ["element", "x", "y", "height_Å"], "atoms": [["Zr", 0.0, 0.0, 0.0], ["Sb", 0.5, 0.5, 0.0], ["Se", 0.0, 0.6768, -1.587], ["Se", 0.5, 0.1654, -1.554], ["Se", 0.5, 0.8346, 1.554], ["Se", 0.0, 0.3232, 1.587]], "relaxed_in": "r²SCAN+rVV10"}, "bulk_crystal": {"cell": {"a": 12.607, "b": 3.807, "c": 6.781, "beta": 99.13}, "sites": [["Zr", "2a", 0, 0, 0], ["Sb", "2d", 0, 0.5, 0.5], ["Se", "4i", 0.1278, 0, 0.3607], ["Se", "4i", 0.3753, 0, 0.128]], "relaxed_in": "r²SCAN+rVV10", "starting_structure": "a calculated one from the Alexandria database"}}, "ground_state": {"method": "r²SCAN+rVV10", "program": "dft", "energy_above_hull_meV_per_atom": 69, "magnetic_order": "none"}, "notes_on_the_results": {"notes": ["By an estimate from runs of rigid layers, the crystal would gain 0.4 meV/Å² by sliding its layers to another stacking."]}, "run_times": {"this_property": ["r²SCAN+rVV10 single point, 9 runs (6 atoms): from 15 s (120 k-points, spin-polarised, cell with vacuum) to 32 s (1,320 k-points) on 16 vCPUs (AMD EPYC), summing to 3.4 min.", "r²SCAN+rVV10 single point, 2 runs (6 atoms, 120 k-points, cell with vacuum): 25 to 29 s each on 4 vCPUs (AMD EPYC).", "r²SCAN+rVV10 relaxation in a fixed cell, 4 runs (6 atoms, 120 k-points, cell with vacuum, 4 steps): 10 to 13 s each on 16 vCPUs (AMD EPYC), summing to 44 s.", "r²SCAN+rVV10 single point with band energies (6 atoms, 120 k-points, bands at 169 k-points, cell with vacuum): 16 s on 16 vCPUs (AMD EPYC).", "Together these used 74 vCPU-minutes."]}}